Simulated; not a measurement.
{"material": "amorphous Ti₀.₈Si₀.₂O₁.₇₁N₀.₁₉ on 4H-SiC", "family": "amorphous insulators on GaN and silicon carbide", "design": {"channel": "4H-SiC", "host": "Ti", "guest": "Si", "share": 0.2, "nitrogen": 0.1}, "what": "one periodic stack of amorphous Ti₀.₈Si₀.₂O₁.₇₁N₀.₁₉ and 4H-SiC(0001), with two interfaces", "formula": "Ti28C120H24N8O70Si127", "method": "Quenched from the melt with the learned potential PET-MAD, and partly relaxed in r²SCAN with the channel's inner planes held. The barriers use this stack's line-up, HSE06 edges for the channel, and dielectric-dependent PBE0 edges for the vibrating glass. The channel is two mirrored halves, whose backs are capped with hydrogen and face each other across a gap.", "check_against_measurements": {"summary": "Barriers for holes were compared with 18 photoemission values from three groups, mostly of simple oxides on GaN. A change of insulator within one group's values was 0.63 eV off, against 1.03 eV for predicting no change, but among the metal oxides alone it was hardly better than predicting no change. Barriers for electrons failed the same check (1.6 eV off, no better than no change), and oxynitrides, the interface's own dipole and the other properties are unchecked.", "properties": {"barrier for holes": {"bar": "missed, with an error in a change of 0.63 eV, where 0.5 was allowed and predicting no change gives 1.03", "least_change_taken_as_resolved": "0.65 eV"}}, "failed": {"barrier for electrons": "an error in a change of 1.63 eV, against a bar of 0.50 and 1.60 for predicting no change"}}, "known_limit": "Against 12 measured cases on GaN and SiC, ten of this method's conduction edges were within about 0.8 eV, as often high as low. MgO's was about 3 eV too low, and that of an oxide of Al and Ti 1.5 eV too high. So a change in the barrier for electrons between insulators was no better than predicting none.", "caveats": ["By our own rule, a cell is partly crystallised if its cations' strongest Bragg peak is over half a perfect crystal's. Glassy ones have 0.15 to 0.4 of it, and some lie between.", "The hybrid's gaps of these glasses can miss those of real films by about 2 eV either way. Silica's is 9.9 eV against a measured 8.9 (Afanas'ev and Stesmans, 2000), and MgO's barriers on GaN are 2.3 eV for holes and 0.1 for electrons, against a measured 1.2 and 2.8 (Supardan and colleagues, 2019)."], "quench_ps": 13.8, "partly_crystallised": false, "strongest_bragg_peak_of_the_cations": 0.217, "barriers_ev": {"electrons": -0.18, "holes": 1.705}, "r2scan_gap_at_one_k_point_ev": 1.938, "largest_force_left_ev_angstrom": 0.074, "structure_from_learned_potential": {"lattice_angstrom": [[9.228, 5.328, 0.0], [-9.228, 5.328, 0.0], [0.0, 0.0, 44.619]], "sites_fractional": [["Si", 0.0014, 0.5014, 0.6135], ["Si", 0.1654, 0.8326, 0.6133], ["Si", 0.9933, 0.0026, 0.6164], ["Si", 0.1676, 0.3355, 0.6144], ["Si", 0.3324, 0.6665, 0.6156], ["Si", 0.3314, 0.1678, 0.6167], ["Si", 0.501, 0.5054, 0.6147], ["Si", 0.6689, 0.8373, 0.6145], ["Si", 0.5003, 0.0025, 0.6138], ["Si", 0.6689, 0.3334, 0.6134], ["Si", 0.8311, 0.6686, 0.6143], ["Si", 0.8316, 0.1649, 0.6124], ["C", 0.1674, 0.6669, 0.5993], ["C", 0.3322, 0.0021, 0.6009], ["C", 0.1647, 0.1664, 0.6016], ["C", 0.3331, 0.5014, 0.6002], ["C", 0.4992, 0.8333, 0.6013], ["C", 0.4995, 0.3347, 0.6017], ["C", 0.6668, 0.6698, 0.5997], ["C", 0.8318, 0.0004, 0.599], ["C", 0.6666, 0.1667, 0.5987], ["C", 0.835, 0.503, 0.6005], ["C", 0.9989, 0.8368, 0.6015], ["C", 0.9993, 0.3338, 0.6002], ["Si", 0.167, 0.6665, 0.5575], ["Si", 0.3331, 0.0008, 0.5582], ["Si", 0.1663, 0.1663, 0.5586], ["Si", 0.3333, 0.5004, 0.558], ["Si", 0.4997, 0.8329, 0.5583], ["Si", 0.4993, 0.3333, 0.5585], ["Si", 0.6666, 0.6673, 0.5578], ["Si", 0.8331, 0.9997, 0.5574], ["Si", 0.6666, 0.1664, 0.5572], ["Si", 0.8338, 0.5008, 0.5578], ["Si", 0.9995, 0.8343, 0.5584], ["Si", 0.0001, 0.3336, 0.5577], ["C", 0.1667, 0.5, 0.5438], ["C", 0.3333, 0.8333, 0.5438], ["C", 0.1667, 1.0, 0.5438], ["C", 0.3333, 0.3333, 0.5438], ["C", 0.5, 0.6667, 0.5438], ["C", 0.5, 0.1667, 0.5438], ["C", 0.6667, 0.5, 0.5438], ["C", 0.8333, 0.8333, 0.5438], ["C", 0.6667, 1.0, 0.5438], ["C", 0.8333, 0.3333, 0.5438], ["C", 0.0, 0.6667, 0.5438], ["C", 0.0, 0.1667, 0.5438], ["Si", 0.1667, 0.5, 0.5013], ["Si", 0.3333, 0.8333, 0.5013], ["Si", 0.1667, 1.0, 0.5013], ["Si", 0.3333, 0.3333, 0.5013], ["Si", 0.5, 0.6667, 0.5013], ["Si", 0.5, 0.1667, 0.5013], ["Si", 0.6667, 0.5, 0.5013], ["Si", 0.8333, 0.8333, 0.5013], ["Si", 0.6667, 1.0, 0.5013], ["Si", 0.8333, 0.3333, 0.5013], ["Si", 0.0, 0.6667, 0.5013], ["Si", 0.0, 0.1667, 0.5013], ["C", 0.1667, 0.6667, 0.4872], ["C", 0.3333, 0.0, 0.4872], ["C", 0.1667, 0.1667, 0.4872], ["C", 0.3333, 0.5, 0.4872], ["C", 0.5, 0.8333, 0.4872], ["C", 0.5, 0.3333, 0.4872], ["C", 0.6667, 0.6667, 0.4872], ["C", 0.8333, 0.0, 0.4872], ["C", 0.6667, 0.1667, 0.4872], ["C", 0.8333, 0.5, 0.4872], ["C", 0.0, 0.8333, 0.4872], ["C", 0.0, 0.3333, 0.4872], ["Si", 0.1667, 0.6667, 0.4449], ["Si", 0.3333, 0.0, 0.4449], ["Si", 0.1667, 0.1667, 0.4449], ["Si", 0.3333, 0.5, 0.4449], ["Si", 0.5, 0.8333, 0.4449], ["Si", 0.5, 0.3333, 0.4449], ["Si", 0.6667, 0.6667, 0.4449], ["Si", 0.8333, 0.0, 0.4449], ["Si", 0.6667, 0.1667, 0.4449], ["Si", 0.8333, 0.5, 0.4449], ["Si", 0.0, 0.8333, 0.4449], ["Si", 0.0, 0.3333, 0.4449], ["C", 1.0, 0.5, 0.4309], ["C", 0.1667, 0.8333, 0.4309], ["C", 0.0, 0.0, 0.4309], ["C", 0.1667, 0.3333, 0.4309], ["C", 0.3333, 0.6667, 0.4309], ["C", 0.3333, 0.1667, 0.4309], ["C", 0.5, 0.5, 0.4309], ["C", 0.6667, 0.8333, 0.4309], ["C", 0.5, 1.0, 0.4309], ["C", 0.6667, 0.3333, 0.4309], ["C", 0.8333, 0.6667, 0.4309], ["C", 0.8333, 0.1667, 0.4309], ["Si", 1.0, 0.5, 0.3885], ["Si", 0.1667, 0.8333, 0.3885], ["Si", 0.0, 0.0, 0.3885], ["Si", 0.1667, 0.3333, 0.3885], ["Si", 0.3333, 0.6667, 0.3885], ["Si", 0.3333, 0.1667, 0.3885], ["Si", 0.5, 0.5, 0.3885], ["Si", 0.6667, 0.8333, 0.3885], ["Si", 0.5, 1.0, 0.3885], ["Si", 0.6667, 0.3333, 0.3885], ["Si", 0.8333, 0.6667, 0.3885], ["Si", 0.8333, 0.1667, 0.3885], ["C", 0.1667, 0.6667, 0.3743], ["C", 0.3333, 0.0, 0.3743], ["C", 0.1667, 0.1667, 0.3743], ["C", 0.3333, 0.5, 0.3743], ["C", 0.5, 0.8333, 0.3743], ["C", 0.5, 0.3333, 0.3743], ["C", 0.6667, 0.6667, 0.3743], ["C", 0.8333, 0.0, 0.3743], ["C", 0.6667, 0.1667, 0.3743], ["C", 0.8333, 0.5, 0.3743], ["C", 0.0, 0.8333, 0.3743], ["C", 0.0, 0.3333, 0.3743], ["H", 0.1667, 0.6667, 0.3503], ["H", 0.3333, 0.0, 0.3503], ["H", 0.1667, 0.1667, 0.3503], ["H", 0.3333, 0.5, 0.3503], ["H", 0.5, 0.8333, 0.3503], ["H", 0.5, 0.3333, 0.3503], ["H", 0.6667, 0.6667, 0.3503], ["H", 0.8333, 0.0, 0.3503], ["H", 0.6667, 0.1667, 0.3503], ["H", 0.8333, 0.5, 0.3503], ["H", 0.0, 0.8333, 0.3503], ["H", 0.0, 0.3333, 0.3503], ["Si", 0.0003, 0.5032, 0.0002], ["Si", 0.1637, 0.8339, 0.0003], ["Si", 0.9985, 0.0004, 0.0001], ["Si", 0.1668, 0.335, 0.0012], ["Si", 0.3334, 0.6721, 0.9998], ["Si", 0.333, 0.1699, 0.9995], ["Si", 0.4987, 0.5006, 0.0002], ["Si", 0.6648, 0.8368, 0.0002], ["Si", 0.5006, 0.0005, 0.9991], ["Si", 0.67, 0.3336, 0.0], ["Si", 0.8365, 0.6724, 0.9988], ["Si", 0.8326, 0.1667, 0.0007], ["C", 0.1658, 0.668, 0.0141], ["C", 0.3332, 0.0021, 0.0126], ["C", 0.1658, 0.1669, 0.0144], ["C", 0.3333, 0.5039, 0.0142], ["C", 0.4987, 0.8349, 0.0147], ["C", 0.5022, 0.3343, 0.0137], ["C", 0.6667, 0.6682, 0.0127], ["C", 0.8337, 0.0017, 0.0144], ["C", 0.6662, 0.1663, 0.0142], ["C", 0.8341, 0.5036, 0.0136], ["C", 0.0, 0.8361, 0.0146], ["C", 0.9993, 0.3353, 0.0138], ["Si", 0.1665, 0.6668, 0.0565], ["Si", 0.3334, 0.0006, 0.0558], ["Si", 0.1664, 0.1663, 0.0565], ["Si", 0.3336, 0.5012, 0.0565], ["Si", 0.4997, 0.8336, 0.0565], ["Si", 0.5005, 0.3333, 0.0562], ["Si", 0.6667, 0.6668, 0.0559], ["Si", 0.8334, 0.0003, 0.0565], ["Si", 0.6663, 0.1661, 0.0564], ["Si", 0.8335, 0.501, 0.0562], ["Si", 0.9999, 0.8338, 0.0565], ["Si", 0.9998, 0.3337, 0.0565], ["C", 0.1667, 0.5, 0.0704], ["C", 0.3333, 0.8333, 0.0704], ["C", 0.1667, 1.0, 0.0704], ["C", 0.3333, 0.3333, 0.0704], ["C", 0.5, 0.6667, 0.0704], ["C", 0.5, 0.1667, 0.0704], ["C", 0.6667, 0.5, 0.0704], ["C", 0.8333, 0.8333, 0.0704], ["C", 0.6667, 1.0, 0.0704], ["C", 0.8333, 0.3333, 0.0704], ["C", 0.0, 0.6667, 0.0704], ["C", 0.0, 0.1667, 0.0704], ["Si", 0.1667, 0.5, 0.1129], ["Si", 0.3333, 0.8333, 0.1129], ["Si", 0.1667, 1.0, 0.1129], ["Si", 0.3333, 0.3333, 0.1129], ["Si", 0.5, 0.6667, 0.1129], ["Si", 0.5, 0.1667, 0.1129], ["Si", 0.6667, 0.5, 0.1129], ["Si", 0.8333, 0.8333, 0.1129], ["Si", 0.6667, 1.0, 0.1129], ["Si", 0.8333, 0.3333, 0.1129], ["Si", 0.0, 0.6667, 0.1129], ["Si", 0.0, 0.1667, 0.1129], ["C", 0.1667, 0.6667, 0.127], ["C", 0.3333, 0.0, 0.127], ["C", 0.1667, 0.1667, 0.127], ["C", 0.3333, 0.5, 0.127], ["C", 0.5, 0.8333, 0.127], ["C", 0.5, 0.3333, 0.127], ["C", 0.6667, 0.6667, 0.127], ["C", 0.8333, 0.0, 0.127], ["C", 0.6667, 0.1667, 0.127], ["C", 0.8333, 0.5, 0.127], ["C", 0.0, 0.8333, 0.127], ["C", 0.0, 0.3333, 0.127], ["Si", 0.1667, 0.6667, 0.1693], ["Si", 0.3333, 0.0, 0.1693], ["Si", 0.1667, 0.1667, 0.1693], ["Si", 0.3333, 0.5, 0.1693], ["Si", 0.5, 0.8333, 0.1693], ["Si", 0.5, 0.3333, 0.1693], ["Si", 0.6667, 0.6667, 0.1693], ["Si", 0.8333, 0.0, 0.1693], ["Si", 0.6667, 0.1667, 0.1693], ["Si", 0.8333, 0.5, 0.1693], ["Si", 0.0, 0.8333, 0.1693], ["Si", 0.0, 0.3333, 0.1693], ["C", 1.0, 0.5, 0.1833], ["C", 0.1667, 0.8333, 0.1833], ["C", 0.0, 0.0, 0.1833], ["C", 0.1667, 0.3333, 0.1833], ["C", 0.3333, 0.6667, 0.1833], ["C", 0.3333, 0.1667, 0.1833], ["C", 0.5, 0.5, 0.1833], ["C", 0.6667, 0.8333, 0.1833], ["C", 0.5, 1.0, 0.1833], ["C", 0.6667, 0.3333, 0.1833], ["C", 0.8333, 0.6667, 0.1833], ["C", 0.8333, 0.1667, 0.1833], ["Si", 1.0, 0.5, 0.2257], ["Si", 0.1667, 0.8333, 0.2257], ["Si", 0.0, 0.0, 0.2257], ["Si", 0.1667, 0.3333, 0.2257], ["Si", 0.3333, 0.6667, 0.2257], ["Si", 0.3333, 0.1667, 0.2257], ["Si", 0.5, 0.5, 0.2257], ["Si", 0.6667, 0.8333, 0.2257], ["Si", 0.5, 1.0, 0.2257], ["Si", 0.6667, 0.3333, 0.2257], ["Si", 0.8333, 0.6667, 0.2257], ["Si", 0.8333, 0.1667, 0.2257], ["C", 0.1667, 0.6667, 0.2399], ["C", 0.3333, 0.0, 0.2399], ["C", 0.1667, 0.1667, 0.2399], ["C", 0.3333, 0.5, 0.2399], ["C", 0.5, 0.8333, 0.2399], ["C", 0.5, 0.3333, 0.2399], ["C", 0.6667, 0.6667, 0.2399], ["C", 0.8333, 0.0, 0.2399], ["C", 0.6667, 0.1667, 0.2399], ["C", 0.8333, 0.5, 0.2399], ["C", 0.0, 0.8333, 0.2399], ["C", 0.0, 0.3333, 0.2399], ["H", 0.1667, 0.6667, 0.2638], ["H", 0.3333, 0.0, 0.2638], ["H", 0.1667, 0.1667, 0.2638], ["H", 0.3333, 0.5, 0.2638], ["H", 0.5, 0.8333, 0.2638], ["H", 0.5, 0.3333, 0.2638], ["H", 0.6667, 0.6667, 0.2638], ["H", 0.8333, 0.0, 0.2638], ["H", 0.6667, 0.1667, 0.2638], ["H", 0.8333, 0.5, 0.2638], ["H", 0.0, 0.8333, 0.2638], ["H", 0.0, 0.3333, 0.2638], ["O", 0.047, 0.7256, 0.9123], ["O", 0.2458, 0.4657, 0.8599], ["Ti", 0.9855, 0.8385, 0.9357], ["Si", 0.1617, 0.6691, 0.6651], ["O", 0.6643, 0.8515, 0.8051], ["N", 0.0703, 0.3807, 0.8089], ["Ti", 0.9653, 0.4255, 0.7786], ["O", 0.1502, 0.5743, 0.7584], ["Ti", 0.8455, 0.3318, 0.8774], ["Ti", 0.8312, 0.8647, 0.7403], ["Si", 0.6643, 0.7746, 0.8991], ["O", 0.6787, 0.2132, 0.7465], ["Ti", 0.1409, 0.9757, 0.7558], ["O", 0.0054, 0.0905, 0.8255], ["O", 0.5379, 0.2145, 0.6992], ["N", 0.6595, 0.8563, 0.9624], ["O", 0.8566, 0.6943, 0.9624], ["O", 0.5906, 0.0525, 0.7941], ["O", 0.1467, 0.8201, 0.9638], ["O", 0.3177, 0.3603, 0.9151], ["O", 0.5564, 0.365, 0.7629], ["Ti", 0.8446, 0.3459, 0.9402], ["O", 0.6945, 0.6963, 0.7527], ["O", 0.9502, 0.2568, 0.7597], ["Si", 0.8262, 0.9999, 0.674], ["Si", 0.6047, 0.9191, 0.7802], ["Ti", 0.057, 0.6756, 0.7363], ["O", 0.0143, 0.5038, 0.8556], ["O", 0.9524, 0.1457, 0.6983], ["O", 0.1535, 0.9957, 0.9125], ["O", 0.9655, 0.0071, 0.6524], ["N", 0.5037, 0.5324, 0.6527], ["O", 0.8041, 0.8624, 0.699], ["Ti", 0.3079, 0.5115, 0.8982], ["Ti", 0.8075, 0.998, 0.9388], ["Ti", 0.3608, 0.2014, 0.6943], ["O", 0.6946, 0.0282, 0.6943], ["O", 0.1827, 0.3336, 0.9647], ["O", 0.7822, 0.5613, 0.8527], ["Ti", 0.6744, 0.6586, 0.676], ["O", 0.0934, 0.8358, 0.8547], ["Si", 0.1531, 0.5036, 0.8364], ["N", 0.7963, 0.4224, 0.9066], ["O", 0.6905, 0.8522, 0.6516], ["O", 0.2644, 0.6649, 0.8234], ["O", 0.7897, 0.3541, 0.8002], ["O", 0.8319, 0.1556, 0.6498], ["N", 0.6627, 0.9406, 0.9101], ["Ti", 0.0543, 0.9516, 0.8256], ["O", 0.3306, 0.1942, 0.9628], ["O", 0.8487, 0.8671, 0.9136], ["O", 0.6791, 0.5286, 0.7057], ["Ti", 0.2241, 0.915, 0.8899], ["O", 0.8127, 0.6652, 0.6509], ["O", 0.8897, 0.7787, 0.8165], ["O", 0.8853, 0.2463, 0.9076], ["O", 0.168, 0.3449, 0.6511], ["O", 0.3788, 0.371, 0.7058], ["Ti", 0.4425, 0.3924, 0.792], ["O", 0.0226, 0.6235, 0.8018], ["Ti", 0.6908, 0.7222, 0.8256], ["O", 0.6948, 0.3282, 0.9638], ["O", 0.2511, 0.0818, 0.725], ["N", 0.3116, 0.658, 0.6547], ["O", 0.3221, 0.8389, 0.9144], ["Ti", 0.2586, 0.7204, 0.7836], ["Ti", 0.5045, 0.8577, 0.9364], ["O", 0.9849, 0.8124, 0.737], ["O", 0.1647, 0.4504, 0.7005], ["O", 0.9952, 0.0249, 0.7631], ["Ti", 0.9664, 0.6494, 0.8372], ["Ti", 0.7328, 0.3897, 0.7223], ["O", 0.0221, 0.511, 0.6512], ["O", 0.3238, 0.1655, 0.6536], ["O", 0.5031, 0.9951, 0.9626], ["O", 0.5137, 0.0204, 0.65], ["Ti", 0.3487, 0.5212, 0.6786], ["O", 0.4425, 0.7966, 0.7708], ["O", 0.6672, 0.2221, 0.8592], ["O", 0.4752, 0.687, 0.906], ["O", 0.2075, 0.8342, 0.7601], ["O", 0.1257, 0.6825, 0.6994], ["O", 0.3294, 0.6916, 0.9629], ["O", 0.2468, 0.2651, 0.7912], ["O", 0.9999, 0.5015, 0.9625], ["Ti", 0.1702, 0.6864, 0.9353], ["O", 0.4728, 0.4779, 0.9639], ["O", 0.6844, 0.321, 0.6492], ["O", 0.5081, 0.3361, 0.8737], ["O", 0.7212, 0.9704, 0.7522], ["O", 0.8389, 0.1722, 0.9633], ["Si", 0.3264, 0.3368, 0.9503], ["O", 0.5444, 0.5408, 0.8187], ["Ti", 0.6779, 0.4858, 0.8871], ["Ti", 0.5299, 0.5324, 0.7337], ["Ti", 0.0153, 0.3271, 0.6799], ["O", 0.3735, 0.0551, 0.8663], ["O", 0.1832, 0.9913, 0.7981], ["Ti", 0.6491, 0.1657, 0.6738], ["O", 0.9852, 0.9903, 0.963], ["O", 0.1693, 0.5359, 0.9143], ["O", 0.5053, 0.6442, 0.7044], ["O", 0.4921, 0.2403, 0.8178], ["O", 0.1607, 0.8075, 0.6497], ["O", 0.6586, 0.6165, 0.9073], ["O", 0.416, 0.5061, 0.7648], ["Si", 0.5069, 0.207, 0.8538], ["Ti", 0.618, 0.234, 0.7864], ["N", 0.8857, 0.5092, 0.7457], ["Ti", 0.8051, 0.1584, 0.7277], ["Ti", 0.0588, 0.2112, 0.7918], ["N", 0.8353, 0.3138, 0.6997], ["O", 0.6851, 0.7808, 0.8628]]}, "structure_after_r2scan": {"lattice_angstrom": [[9.228, 5.328, 0.0], [-9.228, 5.328, 0.0], [0.0, 0.0, 44.619]], "sites_fractional": [["Si", 0.001, 0.4997, 0.6133], ["Si", 0.1655, 0.8307, 0.6135], ["Si", 0.994, 0.0005, 0.616], ["Si", 0.1676, 0.3334, 0.6142], ["Si", 0.3326, 0.6648, 0.6153], ["Si", 0.3317, 0.1658, 0.6164], ["Si", 0.5011, 0.5033, 0.6144], ["Si", 0.6694, 0.8354, 0.6142], ["Si", 0.5004, 0.0006, 0.6137], ["Si", 0.6693, 0.331, 0.6134], ["Si", 0.8311, 0.6659, 0.6139], ["Si", 0.8319, 0.1634, 0.6123], ["C", 0.1671, 0.6654, 0.5993], ["C", 0.3321, 0.0, 0.601], ["C", 0.1651, 0.1648, 0.6016], ["C", 0.333, 0.4997, 0.6001], ["C", 0.4997, 0.8319, 0.6013], ["C", 0.5001, 0.333, 0.6017], ["C", 0.6671, 0.6683, 0.5996], ["C", 0.8323, 0.9992, 0.5989], ["C", 0.6667, 0.1649, 0.5987], ["C", 0.8347, 0.5007, 0.6003], ["C", 0.9993, 0.8348, 0.6015], ["C", 0.9995, 0.3324, 0.6003], ["Si", 0.167, 0.6662, 0.5575], ["Si", 0.333, 0.0003, 0.5582], ["Si", 0.1663, 0.1659, 0.5586], ["Si", 0.3333, 0.5001, 0.5579], ["Si", 0.4998, 0.8326, 0.5583], ["Si", 0.4995, 0.333, 0.5585], ["Si", 0.6666, 0.6671, 0.5577], ["Si", 0.833, 0.9995, 0.5574], ["Si", 0.6666, 0.166, 0.5572], ["Si", 0.8337, 0.5003, 0.5578], ["Si", 0.9997, 0.834, 0.5584], ["Si", 1.0, 0.3332, 0.5577], ["C", 0.1667, 0.5, 0.5438], ["C", 0.3333, 0.8333, 0.5438], ["C", 0.1667, 1.0, 0.5438], ["C", 0.3333, 0.3333, 0.5438], ["C", 0.5, 0.6667, 0.5438], ["C", 0.5, 0.1667, 0.5438], ["C", 0.6667, 0.5, 0.5438], ["C", 0.8333, 0.8333, 0.5438], ["C", 0.6667, 1.0, 0.5438], ["C", 0.8333, 0.3333, 0.5438], ["C", 0.0, 0.6667, 0.5438], ["C", 0.0, 0.1667, 0.5438], ["Si", 0.1667, 0.5, 0.5013], ["Si", 0.3333, 0.8333, 0.5013], ["Si", 0.1667, 1.0, 0.5013], ["Si", 0.3333, 0.3333, 0.5013], ["Si", 0.5, 0.6667, 0.5013], ["Si", 0.5, 0.1667, 0.5013], ["Si", 0.6667, 0.5, 0.5013], ["Si", 0.8333, 0.8333, 0.5013], ["Si", 0.6667, 1.0, 0.5013], ["Si", 0.8333, 0.3333, 0.5013], ["Si", 0.0, 0.6667, 0.5013], ["Si", 0.0, 0.1667, 0.5013], ["C", 0.1667, 0.6667, 0.4872], ["C", 0.3333, 0.0, 0.4872], ["C", 0.1667, 0.1667, 0.4872], ["C", 0.3333, 0.5, 0.4872], ["C", 0.5, 0.8333, 0.4872], ["C", 0.5, 0.3333, 0.4872], ["C", 0.6667, 0.6667, 0.4872], ["C", 0.8333, 0.0, 0.4872], ["C", 0.6667, 0.1667, 0.4872], ["C", 0.8333, 0.5, 0.4872], ["C", 0.0, 0.8333, 0.4872], ["C", 0.0, 0.3333, 0.4872], ["Si", 0.1667, 0.6667, 0.4449], ["Si", 0.3333, 0.0, 0.4449], ["Si", 0.1667, 0.1667, 0.4449], ["Si", 0.3333, 0.5, 0.4449], ["Si", 0.5, 0.8333, 0.4449], ["Si", 0.5, 0.3333, 0.4449], ["Si", 0.6667, 0.6667, 0.4449], ["Si", 0.8333, 0.0, 0.4449], ["Si", 0.6667, 0.1667, 0.4449], ["Si", 0.8333, 0.5, 0.4449], ["Si", 0.0, 0.8333, 0.4449], ["Si", 0.0, 0.3333, 0.4449], ["C", 1.0, 0.5, 0.4309], ["C", 0.1667, 0.8333, 0.4309], ["C", 0.0, 0.0, 0.4309], ["C", 0.1667, 0.3333, 0.4309], ["C", 0.3333, 0.6667, 0.4309], ["C", 0.3333, 0.1667, 0.4309], ["C", 0.5, 0.5, 0.4309], ["C", 0.6667, 0.8333, 0.4309], ["C", 0.5, 1.0, 0.4309], ["C", 0.6667, 0.3333, 0.4309], ["C", 0.8333, 0.6667, 0.4309], ["C", 0.8333, 0.1667, 0.4309], ["Si", 1.0, 0.5, 0.3885], ["Si", 0.1667, 0.8333, 0.3885], ["Si", 0.0, 0.0, 0.3885], ["Si", 0.1667, 0.3333, 0.3885], ["Si", 0.3333, 0.6667, 0.3885], ["Si", 0.3333, 0.1667, 0.3885], ["Si", 0.5, 0.5, 0.3885], ["Si", 0.6667, 0.8333, 0.3885], ["Si", 0.5, 1.0, 0.3885], ["Si", 0.6667, 0.3333, 0.3885], ["Si", 0.8333, 0.6667, 0.3885], ["Si", 0.8333, 0.1667, 0.3885], ["C", 0.1667, 0.6667, 0.3743], ["C", 0.3333, 0.0, 0.3743], ["C", 0.1667, 0.1667, 0.3743], ["C", 0.3333, 0.5, 0.3743], ["C", 0.5, 0.8333, 0.3743], ["C", 0.5, 0.3333, 0.3743], ["C", 0.6667, 0.6667, 0.3743], ["C", 0.8333, 0.0, 0.3743], ["C", 0.6667, 0.1667, 0.3743], ["C", 0.8333, 0.5, 0.3743], ["C", 0.0, 0.8333, 0.3743], ["C", 0.0, 0.3333, 0.3743], ["H", 0.1667, 0.6667, 0.3503], ["H", 0.3333, 0.0, 0.3503], ["H", 0.1667, 0.1667, 0.3503], ["H", 0.3333, 0.5, 0.3503], ["H", 0.5, 0.8333, 0.3503], ["H", 0.5, 0.3333, 0.3503], ["H", 0.6667, 0.6667, 0.3503], ["H", 0.8333, 0.0, 0.3503], ["H", 0.6667, 0.1667, 0.3503], ["H", 0.8333, 0.5, 0.3503], ["H", 0.0, 0.8333, 0.3503], ["H", 0.0, 0.3333, 0.3503], ["Si", 0.0001, 0.5011, 0.0002], ["Si", 0.1637, 0.8322, 0.0001], ["Si", 0.9986, 0.9989, 0.0], ["Si", 0.1672, 0.3336, 0.0011], ["Si", 0.3331, 0.6697, 0.9998], ["Si", 0.3331, 0.1687, 0.9995], ["Si", 0.4982, 0.4988, 0.0001], ["Si", 0.6644, 0.8348, 0.0004], ["Si", 0.5002, 0.999, 0.9989], ["Si", 0.6701, 0.3321, 0.9998], ["Si", 0.8359, 0.6701, 0.9989], ["Si", 0.8329, 0.1653, 0.0008], ["C", 0.1657, 0.6666, 0.014], ["C", 0.333, 0.0009, 0.0124], ["C", 0.1656, 0.1656, 0.0143], ["C", 0.3333, 0.5025, 0.0143], ["C", 0.4982, 0.8336, 0.0146], ["C", 0.5025, 0.3332, 0.0136], ["C", 0.6664, 0.6664, 0.0127], ["C", 0.8337, 0.0003, 0.0144], ["C", 0.6661, 0.1648, 0.0141], ["C", 0.834, 0.5019, 0.0135], ["C", 0.0, 0.8345, 0.0145], ["C", 0.9998, 0.334, 0.0137], ["Si", 0.1663, 0.6664, 0.0564], ["Si", 0.3333, 0.0003, 0.0558], ["Si", 0.1662, 0.1658, 0.0564], ["Si", 0.3335, 0.501, 0.0564], ["Si", 0.4995, 0.8333, 0.0565], ["Si", 0.5007, 0.3331, 0.0561], ["Si", 0.6665, 0.6664, 0.0559], ["Si", 0.8334, 0.0001, 0.0565], ["Si", 0.6661, 0.1658, 0.0563], ["Si", 0.8334, 0.5006, 0.0561], ["Si", 1.0, 0.8336, 0.0564], ["Si", 0.0, 0.3335, 0.0564], ["C", 0.1667, 0.5, 0.0704], ["C", 0.3333, 0.8333, 0.0704], ["C", 0.1667, 1.0, 0.0704], ["C", 0.3333, 0.3333, 0.0704], ["C", 0.5, 0.6667, 0.0704], ["C", 0.5, 0.1667, 0.0704], ["C", 0.6667, 0.5, 0.0704], ["C", 0.8333, 0.8333, 0.0704], ["C", 0.6667, 1.0, 0.0704], ["C", 0.8333, 0.3333, 0.0704], ["C", 0.0, 0.6667, 0.0704], ["C", 0.0, 0.1667, 0.0704], ["Si", 0.1667, 0.5, 0.1129], ["Si", 0.3333, 0.8333, 0.1129], ["Si", 0.1667, 1.0, 0.1129], ["Si", 0.3333, 0.3333, 0.1129], ["Si", 0.5, 0.6667, 0.1129], ["Si", 0.5, 0.1667, 0.1129], ["Si", 0.6667, 0.5, 0.1129], ["Si", 0.8333, 0.8333, 0.1129], ["Si", 0.6667, 1.0, 0.1129], ["Si", 0.8333, 0.3333, 0.1129], ["Si", 0.0, 0.6667, 0.1129], ["Si", 0.0, 0.1667, 0.1129], ["C", 0.1667, 0.6667, 0.127], ["C", 0.3333, 0.0, 0.127], ["C", 0.1667, 0.1667, 0.127], ["C", 0.3333, 0.5, 0.127], ["C", 0.5, 0.8333, 0.127], ["C", 0.5, 0.3333, 0.127], ["C", 0.6667, 0.6667, 0.127], ["C", 0.8333, 0.0, 0.127], ["C", 0.6667, 0.1667, 0.127], ["C", 0.8333, 0.5, 0.127], ["C", 0.0, 0.8333, 0.127], ["C", 0.0, 0.3333, 0.127], ["Si", 0.1667, 0.6667, 0.1693], ["Si", 0.3333, 0.0, 0.1693], ["Si", 0.1667, 0.1667, 0.1693], ["Si", 0.3333, 0.5, 0.1693], ["Si", 0.5, 0.8333, 0.1693], ["Si", 0.5, 0.3333, 0.1693], ["Si", 0.6667, 0.6667, 0.1693], ["Si", 0.8333, 0.0, 0.1693], ["Si", 0.6667, 0.1667, 0.1693], ["Si", 0.8333, 0.5, 0.1693], ["Si", 0.0, 0.8333, 0.1693], ["Si", 0.0, 0.3333, 0.1693], ["C", 1.0, 0.5, 0.1833], ["C", 0.1667, 0.8333, 0.1833], ["C", 0.0, 0.0, 0.1833], ["C", 0.1667, 0.3333, 0.1833], ["C", 0.3333, 0.6667, 0.1833], ["C", 0.3333, 0.1667, 0.1833], ["C", 0.5, 0.5, 0.1833], ["C", 0.6667, 0.8333, 0.1833], ["C", 0.5, 1.0, 0.1833], ["C", 0.6667, 0.3333, 0.1833], ["C", 0.8333, 0.6667, 0.1833], ["C", 0.8333, 0.1667, 0.1833], ["Si", 1.0, 0.5, 0.2257], ["Si", 0.1667, 0.8333, 0.2257], ["Si", 0.0, 0.0, 0.2257], ["Si", 0.1667, 0.3333, 0.2257], ["Si", 0.3333, 0.6667, 0.2257], ["Si", 0.3333, 0.1667, 0.2257], ["Si", 0.5, 0.5, 0.2257], ["Si", 0.6667, 0.8333, 0.2257], ["Si", 0.5, 1.0, 0.2257], ["Si", 0.6667, 0.3333, 0.2257], ["Si", 0.8333, 0.6667, 0.2257], ["Si", 0.8333, 0.1667, 0.2257], ["C", 0.1667, 0.6667, 0.2399], ["C", 0.3333, 0.0, 0.2399], ["C", 0.1667, 0.1667, 0.2399], ["C", 0.3333, 0.5, 0.2399], ["C", 0.5, 0.8333, 0.2399], ["C", 0.5, 0.3333, 0.2399], ["C", 0.6667, 0.6667, 0.2399], ["C", 0.8333, 0.0, 0.2399], ["C", 0.6667, 0.1667, 0.2399], ["C", 0.8333, 0.5, 0.2399], ["C", 0.0, 0.8333, 0.2399], ["C", 0.0, 0.3333, 0.2399], ["H", 0.1667, 0.6667, 0.2638], ["H", 0.3333, 0.0, 0.2638], ["H", 0.1667, 0.1667, 0.2638], ["H", 0.3333, 0.5, 0.2638], ["H", 0.5, 0.8333, 0.2638], ["H", 0.5, 0.3333, 0.2638], ["H", 0.6667, 0.6667, 0.2638], ["H", 0.8333, 0.0, 0.2638], ["H", 0.6667, 0.1667, 0.2638], ["H", 0.8333, 0.5, 0.2638], ["H", 0.0, 0.8333, 0.2638], ["H", 0.0, 0.3333, 0.2638], ["O", 0.043, 0.7155, 0.9127], ["O", 0.2495, 0.4574, 0.8596], ["Ti", 0.9858, 0.8309, 0.9361], ["Si", 0.1621, 0.6657, 0.6649], ["O", 0.6733, 0.8423, 0.8043], ["N", 0.0778, 0.3738, 0.8079], ["Ti", 0.9677, 0.4147, 0.7779], ["O", 0.1542, 0.5662, 0.7584], ["Ti", 0.8478, 0.3214, 0.8774], ["Ti", 0.8374, 0.8565, 0.7398], ["Si", 0.6655, 0.7669, 0.8992], ["O", 0.6838, 0.2063, 0.7466], ["Ti", 0.1455, 0.9684, 0.7559], ["O", 0.013, 0.0852, 0.825], ["O", 0.5404, 0.2091, 0.6995], ["N", 0.6593, 0.8518, 0.9624], ["O", 0.8553, 0.689, 0.9625], ["O", 0.5952, 0.0409, 0.7939], ["O", 0.1462, 0.8165, 0.9635], ["O", 0.319, 0.3548, 0.915], ["O", 0.5624, 0.3549, 0.7633], ["Ti", 0.8444, 0.3397, 0.9405], ["O", 0.7, 0.6887, 0.7522], ["O", 0.9559, 0.2494, 0.759], ["Si", 0.8273, 0.9939, 0.6737], ["Si", 0.6102, 0.9085, 0.7799], ["Ti", 0.0623, 0.6683, 0.7366], ["O", 0.0166, 0.4926, 0.8551], ["O", 0.9539, 0.1396, 0.6982], ["O", 0.1541, 0.987, 0.9124], ["O", 0.9665, 0.0041, 0.652], ["N", 0.5047, 0.5311, 0.6525], ["O", 0.8073, 0.8564, 0.6986], ["Ti", 0.3089, 0.5058, 0.8981], ["Ti", 0.8095, 0.9927, 0.9393], ["Ti", 0.3633, 0.1954, 0.6941], ["O", 0.6958, 0.0221, 0.6941], ["O", 0.1836, 0.3322, 0.9646], ["O", 0.7851, 0.5521, 0.8523], ["Ti", 0.6762, 0.6535, 0.6756], ["O", 0.0961, 0.8247, 0.8549], ["Si", 0.1565, 0.4949, 0.8361], ["N", 0.8005, 0.4157, 0.906], ["O", 0.6914, 0.8473, 0.6515], ["O", 0.2658, 0.6577, 0.8233], ["O", 0.7948, 0.3405, 0.8006], ["O", 0.8317, 0.1526, 0.6498], ["N", 0.6643, 0.9326, 0.9103], ["Ti", 0.0587, 0.9438, 0.8261], ["O", 0.3307, 0.1921, 0.9628], ["O", 0.8491, 0.8595, 0.9139], ["O", 0.6814, 0.5221, 0.7054], ["Ti", 0.2261, 0.9076, 0.8899], ["O", 0.8128, 0.6595, 0.6506], ["O", 0.8946, 0.7713, 0.8165], ["O", 0.8856, 0.2371, 0.9077], ["O", 0.1694, 0.3427, 0.6511], ["O", 0.3825, 0.3646, 0.7056], ["Ti", 0.4494, 0.3836, 0.7914], ["O", 0.0229, 0.613, 0.8014], ["Ti", 0.6967, 0.7136, 0.8258], ["O", 0.6961, 0.3264, 0.9635], ["O", 0.254, 0.0745, 0.7248], ["N", 0.3106, 0.653, 0.6545], ["O", 0.3212, 0.8307, 0.9142], ["Ti", 0.2647, 0.7122, 0.7834], ["Ti", 0.5048, 0.8525, 0.9369], ["O", 0.9913, 0.806, 0.7368], ["O", 0.1668, 0.4438, 0.7007], ["O", 0.9977, 0.0146, 0.7631], ["Ti", 0.9701, 0.6394, 0.837], ["Ti", 0.735, 0.3826, 0.723], ["O", 0.0215, 0.5089, 0.6512], ["O", 0.3265, 0.1641, 0.6534], ["O", 0.5024, 0.9908, 0.9623], ["O", 0.5141, 0.0164, 0.65], ["Ti", 0.3493, 0.5184, 0.6781], ["O", 0.4484, 0.7852, 0.7704], ["O", 0.6688, 0.2098, 0.8594], ["O", 0.476, 0.68, 0.9062], ["O", 0.2137, 0.8273, 0.7603], ["O", 0.1295, 0.6756, 0.6995], ["O", 0.3293, 0.6869, 0.9629], ["O", 0.2523, 0.252, 0.7893], ["O", 0.0, 0.4972, 0.9622], ["Ti", 0.1681, 0.6785, 0.9353], ["O", 0.4723, 0.4764, 0.9637], ["O", 0.6866, 0.3171, 0.6491], ["O", 0.5123, 0.3281, 0.8738], ["O", 0.7258, 0.9624, 0.7516], ["O", 0.8392, 0.1676, 0.9634], ["Si", 0.3269, 0.3345, 0.9503], ["O", 0.5521, 0.5322, 0.8182], ["Ti", 0.6813, 0.4797, 0.8869], ["Ti", 0.5328, 0.5267, 0.7328], ["Ti", 0.0167, 0.3226, 0.68], ["O", 0.3744, 0.0467, 0.8659], ["O", 0.1857, 0.9799, 0.7984], ["Ti", 0.6505, 0.1618, 0.6734], ["O", 0.9843, 0.9864, 0.9629], ["O", 0.1687, 0.5295, 0.9139], ["O", 0.5067, 0.6382, 0.7042], ["O", 0.497, 0.2308, 0.8181], ["O", 0.1619, 0.8049, 0.6498], ["O", 0.6592, 0.6086, 0.9074], ["O", 0.4211, 0.4966, 0.7646], ["Si", 0.5102, 0.1981, 0.8541], ["Ti", 0.6226, 0.2228, 0.787], ["N", 0.8909, 0.5021, 0.7461], ["Ti", 0.8063, 0.1488, 0.7273], ["Ti", 0.066, 0.2036, 0.7911], ["N", 0.8371, 0.309, 0.6998], ["O", 0.6876, 0.7725, 0.8628]]}, "definitions": "The barrier for holes is the channel's valence edge less the insulator's, and that for electrons is the insulator's conduction edge less the channel's. By our own rule, the glass's valence edge passes over one filled level for every 20 anions, which in oxides usually puts it 0.2 to 0.7 eV under the highest, and with nitrogen can put it further. Its conduction edge passes over up to as many empty levels that are spread over fewer than ten atoms.", "run_times": ["r²SCAN and HSE06 on the channel's crystal (8 atoms): 8 s on 16 vCPUs (Intel Xeon).", "melt, quench and vibrations of the glass with PET-MAD, 6 runs (102 atoms): 1,655 to 2,467 s each on 4 vCPUs (AMD EPYC).", "r²SCAN relaxation of the glass in the DFT code, 6 runs (102 atoms): 143 to 379 s each on 16 vCPUs (AMD EPYC, Intel Xeon).", "levels of the glass in the DFT code, once with HSE06 and twice with dielectric-dependent PBE0, 6 runs (102 atoms): 258 to 703 s each on 16 vCPUs (AMD EPYC, Intel Xeon).", "melt and quench of the insulator on the channel with PET-MAD, 10 runs (281 atoms): 1,160 to 2,213 s each on 16 vCPUs (AMD EPYC).", "r²SCAN relaxation of the stack in the DFT code, 10 runs (377 atoms): 191 to 463 s each on 16 vCPUs (AMD EPYC, Intel Xeon)."]}